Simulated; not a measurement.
{"formula": "V3Ge", "space_group": "Pm-3n", "property": "surface energy and work function", "of": {"face": "(1 0 0)", "termination": "half a plane of V, with V2Ge at 1.18 Å beneath it as cut"}, "method": {"name": "r²SCAN on a slab", "program": "dft", "known_error": "In our r²SCAN tests on four faces of Fe and Ni, work functions were 0.25 to 1.0 eV too low, and Fe's mean surface energy matched measurement; other magnets' are untested."}, "notes": ["The slab was started in the crystal's magnetic order, and no other was tried at the face.", "The surface stress is rough: in our test on one face of a metal, it went from 0.8 to 1.9 N/m with the mesh and the thickness.", "The cut leaves half of one plane on each side, and a face that ends in a whole plane can have very different values.", "The cut breaks 40.1 V–V (2.37 to 2.90 Å) and 26.8 V–Ge (2.65 Å) bonds per nm², for the two new faces together.", "The slab is bare and stoichiometric. A learned potential (PET-OMat) chose its cut and starting positions, from which r²SCAN relaxed it. A reconstruction may have been missed, and no other thickness was tried."], "caution": "The crystal's structure or ground state is in some doubt; see the notes after the results.", "values": {"surface_energy_J_per_m2": 2.35, "work_function_eV": 3.83, "tensile_surface_stress_averaged_over_directions_N_per_m": 2.9, "outer_atoms_move_out_from_slab_middle_A": {"V": -0.03}}, "structure": {"cell": {"a": 4.735}, "sites": [["V", "6c", 0.25, 0, 0.5], ["Ge", "2a", 0, 0, 0]], "relaxed_in": "r²SCAN", "starting_structure": "a measured one from the Crystallography Open Database", "slab": {"atoms": 48, "thickness_A": 14.2, "surface_cell": {"a": 6.7, "b": 6.7, "gamma": 90.0}}}, "ground_state": {"method": "r²SCAN", "program": "dft", "energy_above_hull_meV_per_atom": 0, "magnetic_order": "ferromagnetic", "kind_of_order_is_decided_in_this_method": false}, "notes_on_the_results": {"notes": ["Another cut of this face gives 2.28 J/m², as the mean of its two sides.", "The remaining notes are on the crystal's structure and ground state.", "The magnetic order is undecided, since the lowest states are too close to rank with confidence. DFT often gives a metal weak moments that the real one lacks, so this one's may not be real."]}, "run_times": {"this_property": ["The learned potential PET-OMat, first guess at the structure, which DFT may not use (8 atoms): 9 s on 4 vCPUs (Intel Xeon).", "The learned potential PET-OMat, screening and relaxations of candidate slabs, 3 runs (at most 96 atoms): from 58 s (1 face) to 89 s (8 faces) on 16 vCPUs, summing to 3.6 min.", "r²SCAN relaxation in a fixed cell, 5 runs (spin-polarised, cell with vacuum): from 9.1 min (24 atoms, 64 k-points, 5 steps) to 38 min (48 atoms, 36 k-points, 5 steps) on 16 vCPUs (AMD EPYC), summing to 92 min.", "r²SCAN single point, 7 runs (spin-polarised): from 2.2 min (16 atoms, 1,134 k-points) to 19 min (48 atoms, 81 k-points, cell with vacuum) on 16 vCPUs, summing to 56 min.", "r²SCAN single point, 6 runs (8 atoms, spin-polarised): from 1.9 min (2,016 k-points) to 25 min (2,160 k-points) on 4 vCPUs, summing to 76 min.", "r²SCAN relaxation in a fixed cell, with its SCF unconverged, 4 runs (64 atoms, 24 k-points, spin-polarised, cell with vacuum): from 83 min to 3.3 h (1 step) on 16 vCPUs, summing to 9.7 h.", "r²SCAN relaxation in a fixed cell, out of memory, 2 runs (64 atoms, 24 k-points, spin-polarised, cell with vacuum): 4 to 5 s each on 32 vCPUs (AMD EPYC).", "Together these used 200 vCPU-hours.", "These runs were for 7 cuts of its faces together."]}}